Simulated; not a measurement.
{"formula": "BaMnS2", "space_group": "Cmcm", "property": "surface energy and band edges", "of": {"face": "(1 0 0)", "termination": "BaMnS2, with BaMnS2 at 2.05 Å beneath it as cut"}, "method": {"name": "r²SCAN+rVV10 on a slab, with HSE06 for the band edges that are marked so", "program": "dft", "known_error": "Magnets with a gap are untested, and on ten faces of other crystals ionisation energies were on average 0.8 eV too low in r²SCAN and 0.4 eV off in HSE06, and up to 1.7 and 1.1 too low."}, "notes": ["The slab was started in the crystal's magnetic order, and no other was tried at the face.", "The band edges are the crystal's own, and leave out the face's states in the gap.", "The moments are sizes, for each element's outermost atoms, however deep those lie. Each is within a sphere whose radius is about 0.4 of its atom's shortest bond, so a change in that bond at the face changes the value by that alone.", "The cut breaks 12.3 Ba–S (3.19 to 3.20 Å) and 4.1 Mn–S (2.39 Å) bonds per nm², for the two new faces together.", "The slab's atoms weren't shaken in DFT, so any distortion that orders the orbitals at the face may have been missed. In our tests with a U on six faces whose ions have a choice of orbitals, shaking lowered two surface energies, by 12 and 23%.", "The slab is bare and stoichiometric. A learned potential (PET-OMat) chose its cut and starting positions, from which r²SCAN+rVV10 relaxed it, with its middle held. A reconstruction may have been missed.", "The remaining notes are on the crystal's structure and ground state.", "A non-collinear magnetic order, of which none was calculated, may be lower.", "Without a U, the gap in r²SCAN+rVV10 of a compound with moments on an open d shell can be several times too narrow.", "r²SCAN+rVV10 can choose the wrong magnetic order, or give one to a crystal that really has none."], "values": {"surface_energy_J_per_m2": 0.92, "ionisation_energy_eV": 4.67, "electron_affinity_eV": 2.72, "ionisation_energy_hse06_eV": 5.24, "electron_affinity_hse06_eV": 2.42, "gap_at_face_eV": 1.79, "filled_surface_states_above_valence_top_eV": 0.16, "tensile_surface_stress_averaged_over_directions_N_per_m": 0.2, "outer_atoms_move_out_from_slab_middle_A": {"Mn": -0.57, "S": 0.09, "Ba": -0.14}, "moment_within_spheres_of_topmost_atoms_μB": {"Mn": 3.85}, "their_moment_within_spheres_in_the_crystal_μB": {"Mn": 3.98}}, "structure": {"cell": {"a": 4.102, "b": 13.968, "c": 6.96}, "sites": [["Ba", "4c", 0, 0.3761, 0.25], ["Mn", "4c", 0, 0.1127, 0.25], ["S", "4a", 0, 0, 0], ["S", "4c", 0, 0.701, 0.25]], "relaxed_in": "r²SCAN+rVV10", "starting_structure": "a calculated one from the Materials Project", "slab": {"atoms": 96, "thickness_A": 24.6, "surface_cell": {"a": 6.96, "b": 13.97, "gamma": 90.0}}}, "ground_state": {"method": "r²SCAN+rVV10", "program": "dft", "energy_above_hull_meV_per_atom": 0, "magnetic_order": "antiferromagnetic"}, "notes_on_the_results": {"notes": ["The remaining notes are on the crystal's structure and ground state.", "The crystal's relaxation began in space group Pnma with 16 atoms in the primitive cell, and ended within 0.03 Å of the higher symmetry of space group Cmcm."]}, "run_times": {"this_property": ["The learned potential PET-OMat, first guess at the structure, which DFT may not use (32 atoms): 11 s on 4 vCPUs (AMD EPYC).", "The learned potential PET-OMat, screening and relaxations of candidate slabs, 4 runs: from 50 s (at most 96 atoms, 1 face) to 3.9 min (at most 200 atoms, 6 faces) on 16 vCPUs, summing to 8.7 min.", "r²SCAN+rVV10 relaxation in a fixed cell, 5 runs (spin-polarised, cell with vacuum): from 31 s (32 atoms, 6 k-points, 5 steps) to 4.0 min (96 atoms, 6 k-points, 6 steps) on 16 vCPUs (AMD EPYC), summing to 11 min.", "r²SCAN+rVV10 relaxation in a fixed cell (192 atoms, 3 k-points, spin-polarised, cell with vacuum, 5 steps): 2.8 min on 32 vCPUs (AMD EPYC).", "r²SCAN+rVV10 single point, 12 runs (spin-polarised): from 15 s (32 atoms, 18 k-points) to 3.8 min (192 atoms, 3 k-points, cell with vacuum) on 16 vCPUs (AMD EPYC), summing to 14 min.", "r²SCAN+rVV10 single point with band energies, 4 runs (spin-polarised): from 14 s (32 atoms, 12 k-points, bands at 1 k-point) to 18 min (192 atoms, 3 k-points, bands at 11 k-points, cell with vacuum) on 16 vCPUs (AMD EPYC), summing to 30 min.", "HSE06 single point (32 atoms, 12 k-points, spin-polarised): 36 s on 32 vCPUs (AMD EPYC).", "HSE06 single point, 2 runs (spin-polarised, cell with vacuum): 1.9 min (32 atoms, 4 k-points) and 2.4 min (64 atoms, 2 k-points) on 16 vCPUs (AMD EPYC).", "HSE06 single point, out of memory (128 atoms, 2 k-points, spin-polarised, cell with vacuum): 15 s on 16 vCPUs (AMD EPYC).", "Together these used 20 vCPU-hours.", "These runs were for 3 cuts of its faces together."]}}